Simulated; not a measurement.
{"formula": "K3BaCe2O6", "space_group": "C2/m", "property": "electric field gradients and quadrupole couplings", "method": {"name": "r²SCAN+U (U = 1 eV on Ce)", "program": "dft", "known_error": "In our tests on 74 crystals, none a known magnet or with a U, 83 quadrupole couplings lay typically 10% from the measured ones, but small ones can be far off, and in four salts with nearly degenerate d orbitals Fe's Mössbauer splittings were mostly 1.6 to 3 times too large."}, "notes": ["The gradients are for atoms at rest. Vzz is the tensor's principal value of largest size. A coupling is the size of eQVzz/h, for the isotope's tabulated quadrupole moment Q (Stone, IAEA, INDC(NDS)-0833, 2021). A site's number counts its element's sites in the structure's order.", "Spin–orbit coupling is left out, which can move the gradients at and beside Ce. In our tests it moved some heavy elements' by next to nothing, and Bi's in Bi₂Se₃ by over half.", "The gradients are those of the magnetic state, whose order, uneven filling of the orbitals or slight distortion can give a site a gradient or an asymmetry that the structure's symmetry forbids. Where it makes a site's atoms differ, the largest is given. An NQR line leaves out the hyperfine field of that order, which would split it.", "The remaining notes are on the crystal's structure and ground state.", "r²SCAN+U can choose the wrong magnetic order, or give one to a crystal that really has none."], "caution": "Some of these results are doubtful; see the notes after them.", "structure": {"cell": {"a": 6.404, "b": 11.09, "c": 6.599, "beta": 109.07}, "sites": [["K", "2a", 0, 0, 0], ["K", "4g", 0, 0.3347, 0], ["Ba", "2d", 0, 0.5, 0.5], ["Ce", "4h", 0, 0.1668, 0.5], ["O", "4i", 0.1942, 0, 0.6952], ["O", "8j", 0.2492, 0.1857, 0.3061]], "relaxed_in": "r²SCAN+U (U = 1 eV on Ce)", "starting_structure": "a guess, made by putting other elements into another crystal's structure, and relaxing or resizing it with learned potentials"}, "values": {"sites": {"K1": {"Vzz_1e21_V_per_m2": -4.24, "asymmetry": 0.39, "Vzz_axis": "at 15° to its shortest bond (to O)", "isotope": "39K", "quadrupole_coupling_size_MHz": 6.18, "highest_NQR_line_MHz": 3.16}, "K2": {"Vzz_1e21_V_per_m2": -3.01, "asymmetry": 0.25, "Vzz_axis": "at 38° to its shortest bond (to O)", "isotope": "39K", "quadrupole_coupling_size_MHz": 4.39, "highest_NQR_line_MHz": 2.22}, "Ba": {"Vzz_1e21_V_per_m2": 20.1, "asymmetry": 0.03, "isotope": "137Ba", "quadrupole_coupling_size_MHz": 114, "highest_NQR_line_MHz": 57.2}, "Ce": {"Vzz_1e21_V_per_m2": null}, "O1": {"Vzz_1e21_V_per_m2": 0.86, "asymmetry": 0.22, "isotope": "17O", "quadrupole_coupling_size_MHz": 0.534, "highest_NQR_line_MHz": 0.159}, "O2": {"Vzz_1e21_V_per_m2": 0.78, "asymmetry": 0.22, "isotope": "17O", "quadrupole_coupling_size_MHz": 0.483, "highest_NQR_line_MHz": 0.144}}}, "ground_state": {"method": "r²SCAN+U", "program": "dft", "energy_above_hull_meV_per_atom": 0, "magnetic_order": "ferromagnetic", "kind_of_order_is_decided_in_this_method": false}, "notes_on_the_results": {"notes": ["In 10²¹ V/m², Vzz comes out as +12.6 (asymmetry 0.01) at Ce. That isn't given as a value, since the f shell may be partly filled, and this calculation can't be relied on for which of its orbitals are filled.", "At Ba, O1 and O2, a coarser mesh of k-points may change the gradient by up to a quarter, or by 0.04 × 10²¹ V/m² where it is small.", "The remaining notes are on the crystal's structure and ground state.", "The magnetic order is undecided, since the lowest states are too close to rank with confidence.", "The electrons with a U may settle in several states, and this is the lowest that a search found in this cell.", "The ground state's Fermi level lies less than 0.1 eV above a gap of about 2.2 eV, with 1 electron between them for every 12 atoms, and less than 0.1 eV below a gap of about 1.0 eV, with 1 hole between them for every 12 atoms.", "The crystal comes out as a metal with its U, which suits insulators: a U favours moments, and an order of charges or orbitals that would open a gap can be missed."]}, "run_times": {"this_property": ["r²SCAN+U single point with electric field gradients, 2 runs (12 atoms, spin-polarised): 59 s (448 k-points) and 2.5 min (864 k-points) on 16 vCPUs (Intel Xeon)."]}}